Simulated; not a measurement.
{"formula": "Zr2SnSb2", "space_group": "P4/mbm", "property": "orbital make-up of the electronic states", "method": {"name": "r²SCAN, with Löwdin's projections of the states", "program": "our DFT code", "known_error": "In our tests on 61 crystals, our DFT code and VASP agreed within 0.05 eV on a centre and 1 point on a share nine times in ten, but another choice of orbitals often changes a share by 10 to 60% of itself, and typically moves a centre by 0.1 eV, or by 0.3 for an early metal's d and 0.7 for a metal's p."}, "notes": ["Our DFT code projects the states on free atoms' orbitals, made orthogonal by Löwdin's method, and our own script averages over energy, so counts and shares are approximate.", "A shell's centre is the mean energy of the middle 80% of its filled states, over all its element's atoms, and its marks are the means around their 10% and 90% points. Its count includes its share of the bonds, so a formally empty shell has one too.", "Energies are from the Fermi level, and states are counted down to −17 eV. A shell may have gaps between its marks, so its centre is a mean and needn't be a level. Weight in a distant band can pull a mark far out, and the centre too.", "Densities of states are of both spins, and are converged to about 5%, except beside narrow peaks and in dips. Those at the Fermi level are averaged over about 0.1 eV, so beside a steep edge they take in its tail.", "The rest of the states lies in shells that aren't named, such as most elements' outer s, or in no orbital, as between the atoms. Most metals' empty p shells aren't projected on, so their neighbours' counts and shares take in part of that weight.", "These states are calculated without spin–orbit coupling, which would split Sb 5p and Sn 5p."], "values": {"filled_shells": {"Zr 4d": {"electrons_per_atom": 3.2, "centre_eV": -2.25, "lower_mark_eV": -6.6, "upper_mark_eV": -0.5}, "Sn 5s": {"electrons_per_atom": 1.5, "centre_eV": -7.34, "lower_mark_eV": -9.0, "upper_mark_eV": -3.7}, "Sn 5p": {"electrons_per_atom": 2.5, "centre_eV": -2.6, "lower_mark_eV": -6.6, "upper_mark_eV": -0.6}, "Sb 5s": {"electrons_per_atom": 1.6, "centre_eV": -9.78, "lower_mark_eV": -11.0, "upper_mark_eV": -6.2}, "Sb 5p": {"electrons_per_atom": 3.5, "centre_eV": -3.17, "lower_mark_eV": -5.6, "upper_mark_eV": -1.2}}, "states_at_the_fermi_level_per_eV_per_atom": 0.5, "mean_states_per_eV_per_atom_in_ranges_from_the_fermi_level": {"−1.5 to 0 eV": 0.6, "−0.3 to 0 eV": 0.43, "0 to 0.3 eV": 0.57, "0 to 1.5 eV": 0.58}, "shares_at_the_fermi_level_percent": {"Zr 4d": 53, "Sn 5p": 22, "Sb 5p": 16, "Sb 5s": 4, "the rest": 6}, "states_at_the_fermi_level_per_eV_per_atom_of_its_element": {"Zr 4d": 0.66, "Sn 5s": 0.01, "Sn 5p": 0.55, "Sb 5s": 0.047, "Sb 5p": 0.2}}, "structure": {"cell": {"a": 7.847, "c": 3.905}, "sites": [["Zr", "4g", 0.1487, 0.6487, 0], ["Sn", "2a", 0, 0, 0], ["Sb", "4h", 0.3518, 0.8518, 0.5]], "relaxed_in": "r²SCAN", "starting_structure": "a calculated one from the Alexandria database"}, "ground_state": {"method": "r²SCAN", "program": "our DFT code", "energy_above_hull_meV_per_atom": 102, "magnetic_order": "none"}, "notes_on_the_results": {"notes": ["Within 1.5 eV of the Fermi level the density of states, per eV and atom and averaged over about 0.1 eV, is highest (0.92) at the lower end of that range. Within 1.5 eV of the Fermi level it is lowest (0.25) at +0.70 eV."]}, "run_times": {"this_property": ["Our DFT code, r²SCAN single point with density of states (10 atoms, 225 k-points, 1,377-point k-mesh for the density of states): 26 s on 16 vCPUs (AMD EPYC)."]}}